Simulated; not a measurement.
{"formula": "BaMgBiF", "space_group": "P4/nmm", "property": "point defect", "of": {"defect": "O on F's site"}, "method": {"name": "r²SCAN+rVV10 supercell at one k-point, searched from several starting structures in PBEsol, corrected for its size, and set against HSE06's band edges", "program": "VASP 6.6.1, with our DFT code for the band edges and the permittivity, and pydefect 0.10.1 for the correction", "known_error": "Twenty-four acceptors' levels were 0.26 eV from measured ones on average, and mostly too deep; formation energies were 0.5 eV off for Schottky and Frenkel pairs, nearly all in halides, and a like calculation of neutral oxygen vacancies was 0.8 eV off."}, "notes": ["Charges from +1 to −1 were calculated, in a supercell of 48 atoms whose images lie 10.4 Å apart. There, at one mean-value k-point, away from Γ, VASP relaxed eight defect structures with PBEsol, and then, with r²SCAN+rVV10, the best at each charge that the defect held. A relaxation stops, often at its first step in the second functional, once it is predicted to gain under 4 meV more in the first or 8 meV in the second, and that gain is counted. One that runs out of steps may have up to 50 meV left. The size correction (after Kumagai and Oba) uses a static permittivity of 14.4 to 15.7 by axis.", "F₂ and O₂ are taken as no richer than at 1000 K and 1 bar, and all else is at 0 K.", "Only the nearest neighbours are listed, so longer bonds may be left out.", "The remaining notes are on the crystal's structure and ground state.", "Without spin–orbit coupling, the gap in r²SCAN+rVV10 of a compound of Pb, Bi or Po can be far wider than the real one, as it is in PbTe and Bi₂Te₃.", "With spin–orbit coupling a gap in r²SCAN+rVV10 is usually too narrow, so it needn't be nearer the real one than the gap without."], "values": {"host_band_gap_eV": 1.5, "stable_charges": [0, -1], "transition_levels": [{"charges": "0/-1", "above_valence_band_eV": 0.05, "below_conduction_band_eV": 1.45, "kind": "shallow acceptor"}], "formation_energy_with_fermi_level_at_valence_band_top_eV": {"0": 2.33, "-1": 2.38}, "formation_energy_with_fermi_level_in_mid_gap_eV": 1.63, "growth_for_these_energies": {"favours_the_defect": "most", "chemical_potentials_from_elements_at_0_K_eV": {"O": -5.35, "F": -5.57}, "in_equilibrium_with": ["solid Ba₁₁Bi₁₀ (structure by analogy)", "solid Ba₂Bi₃ from the Materials Project", "solid MgO from the Materials Project"]}}, "structure": {"origin_choice": 2, "cell": {"a": 4.656, "c": 9.748}, "sites": [["Ba", "2c", 0.25, 0.25, 0.3655], ["Mg", "2a", 0.75, 0.25, 0], ["Bi", "2c", 0.25, 0.25, 0.8156], ["F", "2b", 0.75, 0.25, 0.5]], "relaxed_in": "r²SCAN+rVV10", "starting_structure": "a calculated one, made by putting other elements into a structure from the Materials Project or the Crystallography Open Database and relaxing it with the learned potential PET-OMat"}, "ground_state": {"method": "r²SCAN+rVV10", "program": "our DFT code", "energy_above_hull_meV_per_atom": 0, "magnetic_order": "none"}, "notes_on_the_results": {"notes": ["Aligned by the mean electrostatic potential, HSE06's valence-band top lies 0.17 eV below r²SCAN+rVV10's, and its conduction-band bottom 0.04 eV above r²SCAN+rVV10's, whose gap is 1.29 eV with the supercell's settings. These values leave out spin–orbit coupling, which narrows the ground state's gap by 0.56 eV. Unless it is said below, a deep level stays put while those edges move, so its depth changes by that edge's shift.", "The level (0/−1) is shallow: no deeper state of its hole was found by a search that began in PBEsol, and a hydrogen-like model with a calculated band mass of 0.77 free-electron masses binds it by roughly 0.048 eV.", "At a charge of −1, it has 4 Ba at 2.53 Å, where F had 4 Ba at 2.67 Å."]}, "run_times": {"this_property": ["Our DFT code, r²SCAN single point, 2 runs (8 atoms): 9 s (75 k-points) and 16 s (192 k-points) on 4 vCPUs (AMD EPYC).", "Our DFT code, r²SCAN single point with band energies, 2 runs (8 atoms, 75 k-points): 7 s (bands at 3 k-points) and 25 s (bands at 58 k-points) on 4 vCPUs (AMD EPYC).", "Our DFT code, HSE06 single point (8 atoms, 64 k-points): 24 s on 16 vCPUs (AMD EPYC).", "Our DFT code, r²SCAN single point with band energies (8 atoms, 147 k-points, bands at 4 k-points): 11 s on 4 vCPUs (AMD EPYC).", "Our DFT code, r²SCAN DFPT Γ-point phonons, permittivity and Born charges with their ground state (8 atoms, 100 k-points, 500-point k-mesh for the density and further k-points of its own for the field's response): 59 s on 16 vCPUs (AMD EPYC).", "pydefect, finite-size charge corrections, 7 runs: 2 s each on 4 vCPUs (Intel Xeon), summing to 14 s.", "Its runs, timed or not, include those on the perfect crystal, and any on an element, but not those behind its hull of competing phases."]}}